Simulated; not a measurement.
{"formula": "Ca4RuSn", "space_group": "C2/c", "property": "Mössbauer parameters", "of": {"nucleus": "119Sn"}, "method": {"name": "r²SCAN", "program": "dft", "known_error": "In our tests its isomer shifts missed 27 measured ones by 0.12 mm/s on average, and its splittings were typically a quarter off, and too large for tin(II)."}, "notes": ["The parameters are for atoms at rest. Velocities are for the γ ray of 23.87 keV. The splitting has the sign of eQVzz, for the excited level's tabulated quadrupole moment Q of −132 mb (Stone, IAEA, INDC(NDS)-0833, 2021).", "The hyperfine field rests on the calculated magnetic order, leaves out its orbital and dipolar parts, and isn't given as a value. At Sb in Pd₂MnSb it was 15% too large (Phys. Rev. C 13, OSTI 7362589).", "The isomer shift is against CaSnO₃ or SnO₂, from the density at the nucleus by a straight line that is fitted to the measured shifts of 27 sites. How well it ranks similar crystals hasn't been tested.", "Spin–orbit coupling is left out, which can move the gradients at and beside Sn. In our tests it moved some heavy elements' by next to nothing, and Bi's in Bi₂Se₃ by over half.", "The gradients are those of the magnetic state, whose order, uneven filling of the orbitals or slight distortion can give a site a gradient or an asymmetry that the structure's symmetry forbids.", "The remaining notes are on the crystal's structure and ground state.", "The magnetic orders were compared without spin–orbit coupling, which is strong on Ru, and can change which is lowest.", "r²SCAN can give a metal moments that are too large, or that the real one lacks, and can choose the wrong order."], "caution": "The crystal's structure or ground state is in some doubt; see the notes after the results.", "structure": {"cell": {"a": 9.194, "b": 14.344, "c": 5.675, "beta": 110.07}, "sites": [["Ca", "8f", 0.1183, 0.1683, 0.0626], ["Ca", "8f", 0.2044, 0.4331, 0.3462], ["Ru", "4e", 0, 0.002, 0.25], ["Sn", "4e", 0, 0.6353, 0.25]], "relaxed_in": "r²SCAN", "starting_structure": "a calculated one from the Alexandria database"}, "values": {"sites": {"Sn": {"isomer_shift_mm_per_s": 1.87, "quadrupole_splitting_mm_per_s": -0.69, "Vzz_1e21_V_per_m2": 8.18, "asymmetry": 0.38, "Vzz_axis": "at 76° to its shortest bond (to Ca)", "contact_hyperfine_field_T": null}}}, "ground_state": {"method": "r²SCAN", "program": "dft", "energy_above_hull_meV_per_atom": 90, "magnetic_order": "ferromagnetic", "kind_of_order_is_decided_in_this_method": false}, "notes_on_the_results": {"notes": ["At Sn the calculation gives a contact hyperfine field of +0.2 T, counted as positive along the crystal's net spin moment.", "By Löwdin's projections, Sn's valence shell holds 1.48 s and 3.66 p electrons, of which the p orbital along the axis of Vzz holds 1.19 electrons, and the two across it 1.24 each on average. These counts move charge from anions to cations, so they compare only between sites with like neighbours, and to about 0.03 electron. In our tests an imbalance of under 0.2 electron followed the gradient poorly. In a few test crystals an s electron was worth about +3.6 mm/s of shift, and a p electron −0.4.", "The remaining notes are on the crystal's structure and ground state.", "In the search of magnetic orders, one start lost its moments as it relaxed, and ended about 29 meV per atom below the ground state that is given, in another structure. So the crystal has a lower form."]}, "run_times": {"this_property": ["r²SCAN single point with electric field gradients, 2 runs (12 atoms, spin-polarised): 62 s (270 k-points) and 2.2 min (528 k-points) on 16 vCPUs (AMD EPYC).", "r²SCAN single point (12 atoms, 324 k-points, spin-polarised): 86 s on 16 vCPUs (Intel Xeon).", "Together these used 75 vCPU-minutes."]}}